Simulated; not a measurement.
{"property": "XPS core-level shifts at a defect", "host": "α-quartz SiO₂", "formula": "SiO2", "space_group": "P3_221", "defect": "As on a site of Si next to B on a site of Si", "symbol": "As_Si–B_Si(0)", "charge": 0, "series": ["Core-level shifts of As in α-quartz SiO₂", "Core-level shifts of B in α-quartz SiO₂", "Core-level shifts of the host's atoms around a guest on a site of Si next to B on a site of Si in α-quartz SiO₂"], "method": "Every value is calculated by DFT, and not measured, in the plane-wave PAW program VASP 6.6.1. The cell has 144 sites, on a lattice from r²SCAN in our DFT code, with one mean-value k-point, a cutoff of 410 eV and the PAW files As_GW, B_GW, O and Si_GW. The start is the lowest state of this charge in an earlier search of many sites, shapes and spins, in r²SCAN and HSE06. Its relaxation is in the meta-GGA r²SCAN, as a closed shell. That state's bonds, charges and core levels are used to choose at most three atoms, within 5.5 Å of the defect. On that structure, r²SCAN, the screened hybrid HSE06 and the GGA PBEsol give each one's binding energy as the difference of two total energies (ΔSCF), without and with a whole core hole. Its electron leaves the cell, the valence electrons relax, and the atoms and the other core electrons are held. The hole has no spin, and there is no spin–orbit coupling. Such an energy holds a constant of the PAW file, so only its shift is given, from a reference in the same supercell. Our own code aligns each cell with the perfect one by its far atoms' core levels, and takes out the potential of a charged defect's images, as Kumagai and Oba's point charges (Phys. Rev. B 89, 195205) in the crystal's calculated static permittivity. Bader charges are from critic2, with the smooth valence density summed in the whole density's basins, so they can differ from all-electron ones. The warm-ups start from neutral atoms' density, which in a charged cell draws a harmless warning from VASP's mixer (BRMIX).", "definitions": "A positive shift is to a higher binding energy. It's that between two peaks of one sample, with one Fermi level, in the limit of few defects. A defect that moves the Fermi level also moves all the peaks together, which isn't counted. A charged defect's own potential is counted, with no screening by free carriers or by a nearby defect of the other sign. The initial-state part is from the Kohn–Sham core level in the ground state, and the screening part is the rest, which is negative where the electrons screen the hole better than at the reference. The final state is the one that an SCF with a closed shell reached, and there are no satellites, widths or intensities. Few atoms lie beside a dilute defect, so a shift doesn't show that its peak could be seen. A small v is a vacancy.", "lab_check": "This method missed its lab check, whose mark was a mean miss of 25%. On 36 shifts of a host's atom with one or two known bonds changed, r²SCAN's mean miss was 0.63 eV, or 56% of the measured shifts' mean size (59% in HSE06 and 52% in PBEsol). Of the 34 that were measured at 0.3 eV or more, it gave 33 the right sign and 1 almost no shift, but it gave the smaller shift of Si–H in silicon the wrong sign. All are lines of O, C, Si, Ge or As, so no metal's line was checked, and none was measured at a lone defect in a bulk crystal. They are of the same bond at a surface, at an interface or in a film, where its strain, screening and charge differ. Our shift was too large in 13 of the 14 where our defect was charged (mostly O–H), and too small in 15 of the 22 where it was neutral. On 6 shifts between two forms of a guest, mostly in heavily doped or implanted samples, r²SCAN's mean miss was 2.55 eV (89%), with every sign right. Most of that miss is from two shifts in SiO₂ between forms of opposite charge, which it made about 2.5 times too large.", "known_error": "In our tests in r²SCAN, a cell about twice as large moved 35 shifts at 16 charged defects by a mean 0.02 eV (1.5% of their mean size) and at most 0.08, and 12 shifts at 6 neutral ones by a mean 0.04 eV (6%) and at most 0.15, at a deep defect in silicon. A cutoff of 600 eV with harder PAW files for the light elements moved 20 shifts by a mean 0.01 eV (0.7%). Like atoms' core levels in the perfect cells differ by up to 0.04 eV, and mostly by under 0.01, so a shift of under 0.1 eV means little. Searching 61 defects again, with three times the random moves, found a lower state at 7 of their 183 stable charges (4%).", "notes": ["This PAW file for As freezes the shallow 3d shell that holds the hole, which can put its shifts off, above all beside O or F. ", "In our test on one pair of gas molecules, the frozen core of this PAW file for B made the B 1s shift 7% larger than all-electron ΔSCF's in PySCF."], "lines": [{"line": "As 3d", "atom": "As1", "which": "the defect's own As", "neighbours_in_r²SCAN": "4 O at 1.64 to 1.71 Å", "Bader_charge_in_r²SCAN_e": 2.78, "against": "the line of As_Si(+1) in the same crystal", "shift_eV": {"r²SCAN": -1.54, "HSE06": -1.54, "PBEsol": -1.49}, "agreement_between_methods": "The three methods agree on the sign. They span 0.05 eV, or 3% of their mean size.", "parts_in_r²SCAN_eV": {"initial_state": -1.52, "screening": -0.02}, "alignment_and_images_included_in_r²SCAN_eV": -0.79, "reference_sites_in_r²SCAN": [{"neighbours": "4 O at 1.68 Å", "Bader_charge_e": 2.83}]}, {"line": "B 1s", "atom": "B2", "which": "the defect's own B", "neighbours_in_r²SCAN": "4 O at 1.42 to 1.71 Å", "Bader_charge_in_r²SCAN_e": 2.42, "against": "the line of B_Si(-1) in the same crystal", "shift_eV": {"r²SCAN": 1.33, "HSE06": 1.37, "PBEsol": 1.27}, "agreement_between_methods": "The three methods agree on the sign. They span 0.10 eV, or 8% of their mean size.", "parts_in_r²SCAN_eV": {"initial_state": 1.43, "screening": -0.1}, "alignment_and_images_included_in_r²SCAN_eV": 0.75, "reference_sites_in_r²SCAN": [{"neighbours": "4 O at 1.47 to 1.48 Å", "Bader_charge_e": 2.43}]}, {"line": "O 1s", "atom": "O6", "which": "the O whose bonds the defect changes most, or one of several such, which is on or near a site of its own, 1.6 Å from the nearest part of the defect", "neighbours_in_r²SCAN": "1 As at 1.64 Å and 1 B at 1.71 Å", "Bader_charge_in_r²SCAN_e": -1.17, "against": "the line of O in the perfect crystal", "shift_eV": {"r²SCAN": -0.28, "HSE06": -0.24, "PBEsol": -0.25}, "agreement_between_methods": "The three methods agree on the sign. They span 0.04 eV, or 16% of their mean size.", "parts_in_r²SCAN_eV": {"initial_state": 0.52, "screening": -0.8}, "alignment_and_images_included_in_r²SCAN_eV": -0.05, "reference_sites_in_r²SCAN": [{"neighbours": "2 Si at 1.61 to 1.62 Å", "Bader_charge_e": -1.62}]}], "structure_in_r²SCAN": {"shape": "One As lies on a 4-fold site of Si, with 4 O at 1.64 to 1.71 Å. One B lies on a 4-fold site of Si, with 4 O at 1.42 to 1.71 Å. Those two atoms are 3.08 Å apart.", "largest_force_eV_per_Å": 0.03, "triplet_above_the_closed_shell_at_this_structure_and_k_point_eV": 5.38, "nearest_and_most_shifted_atoms": {"columns": "atom, x, y and z (Å from the defect's middle), Bader charge (e), and initial-state shift (eV; As 3d, B 1s, O 1s and Si 2p) from its own site in the perfect crystal, or for one of the defect's own atoms from its reference", "rows": ["As1 0.743 -0.979 0.931 +2.78 -1.52", "B2 -0.743 0.979 -0.930 +2.42 +1.43", "O3 -1.532 1.967 -0.286 -1.60 -0.80", "O4 -1.466 -0.179 -1.331 -1.61 -0.74", "O5 0.180 1.447 -1.909 -1.60 -0.77", "O6 0.265 0.486 0.360 -1.17 +0.52", "O7 2.299 -0.817 1.591 -1.36 +1.29", "O8 0.781 -2.214 -0.238 -1.35 +1.33", "O9 -0.195 -1.638 2.199 -1.35 +1.33", "Si10 0.736 2.808 -2.538 +3.23 -0.30", "Si11 -1.617 -1.237 -2.526 +3.23 -0.28", "Si12 -1.631 3.032 0.903 +3.23 -0.30", "Si13 -1.701 -1.352 2.829 +3.23 +0.41", "Si14 1.791 -3.387 -0.820 +3.23 +0.49", "Si15 3.251 -1.348 2.841 +3.23 +0.48", "O16 0.853 3.975 -1.415 -1.62 -0.21"]}, "references": {"As_Si(+1)": "One As lies on a 4-fold site of Si, with 4 O at 1.68 Å.", "B_Si(-1)": "One B lies on a 4-fold site of Si, with 4 O at 1.47 to 1.48 Å."}, "primitive_cell_Å": ["4.9192 0.0000 0.0000", "-2.4596 4.2602 0.0000", "0.0000 0.0000 5.4160"], "supercell_matrix": [[-2, 1, 0], [-2, -3, 0], [2, 1, 2]], "nearest_image_Å": 13}, "run_times": ["r²SCAN relaxation in VASP, with core levels and a triplet's single point (144 atoms): 874 s on 16 vCPUs (AMD EPYC).", "r²SCAN relaxation of the perfect cell in VASP, with core levels and Bader charges (144 atoms): 271 s on 16 vCPUs (Intel Xeon).", "r²SCAN relaxation in VASP, with core levels, a triplet's single point and Bader charges, 2 runs (144 atoms): 1,064 to 1,133 s each on 16 vCPUs (AMD EPYC).", "r²SCAN single point in VASP, and its Bader charges in critic2, 4 runs (144 atoms): 175 to 231 s each on 16 vCPUs (AMD EPYC, Intel Xeon).", "r²SCAN single points without a core hole and with each, in VASP, from a semilocal warm-up, 4 runs (144 atoms): 248 to 758 s each on 16 vCPUs (AMD EPYC).", "HSE06 single point without a core hole, in VASP, from a semilocal warm-up, 4 runs (144 atoms): 596 to 777 s each on 16 vCPUs (AMD EPYC, Intel Xeon).", "HSE06 single point with a core hole, in VASP, from a semilocal warm-up, 6 runs (144 atoms): 583 to 1,044 s each on 16 vCPUs (AMD EPYC, Intel Xeon).", "PBEsol single points without a core hole and with each, in VASP, from a semilocal warm-up, 4 runs (144 atoms): 157 to 430 s each on 16 vCPUs (AMD EPYC).", "PBEsol single point without a core hole, in VASP, from a semilocal warm-up (144 atoms): 74 s on 16 vCPUs (Intel Xeon)."]}